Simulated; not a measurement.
{"formula": "CeBiOS2", "space_group": "P4/nmm", "property": "electric field gradients and quadrupole couplings", "method": {"name": "r²SCAN+rVV10", "program": "dft", "known_error": "In our tests on 74 crystals, none a known magnet or with a U, 83 quadrupole couplings lay typically 10% from the measured ones, but small ones can be far off, and in four salts with nearly degenerate d orbitals Fe's Mössbauer splittings were mostly 1.6 to 3 times too large."}, "notes": ["The gradients are for atoms at rest. Vzz is the tensor's principal value of largest size. A coupling is the size of eQVzz/h, for the isotope's tabulated quadrupole moment Q (Stone, IAEA, INDC(NDS)-0833, 2021, and for Bi arXiv:2503.19488). A site's number counts its element's sites in the structure's order. The gradients are calculated with harder PAW data than usual, which can change the gradients at elements other than Bi by about a tenth.", "Spin–orbit coupling is left out, which can move the gradients at and beside Ce and Bi. In our tests it moved some heavy elements' by next to nothing, and Bi's in Bi₂Se₃ by over half.", "The gradients are those of the magnetic state, whose order, uneven filling of the orbitals or slight distortion can give a site a gradient or an asymmetry that the structure's symmetry forbids. Where it makes a site's atoms differ, the largest is given. An NQR line leaves out the hyperfine field of that order, which would split it.", "The remaining notes are on the crystal's structure and ground state.", "r²SCAN leaves the 4f electron of trivalent Ce at the Fermi level, which can make an insulator a metal. A partly filled 4f shell has several states in r²SCAN, and a calculation can end in one that is up to 0.1 eV per atom above the lowest.", "r²SCAN+rVV10 can give a metal moments that are too large, or that the real one lacks, and can choose the wrong order."], "caution": "Some of these results are doubtful; see the notes after them.", "values": {"sites": {"Ce": {"Vzz_1e21_V_per_m2": null}, "Bi": {"Vzz_1e21_V_per_m2": -20.3, "asymmetry": 0.19, "Vzz_axis": "along c (towards a neighbouring S)", "isotope": "209Bi", "quadrupole_coupling_size_MHz": 207, "highest_NQR_line_MHz": 34.4}, "O": {"Vzz_1e21_V_per_m2": 0.46, "asymmetry": 0.38, "isotope": "17O", "quadrupole_coupling_size_MHz": 0.284, "highest_NQR_line_MHz": 0.083}, "S1": {"Vzz_1e21_V_per_m2": -10.5, "asymmetry": 0.02, "isotope": "33S", "quadrupole_coupling_size_MHz": 17.6, "highest_NQR_line_MHz": 8.81}, "S2": {"Vzz_1e21_V_per_m2": 8.91, "asymmetry": 0.06, "isotope": "33S", "quadrupole_coupling_size_MHz": 15.0, "highest_NQR_line_MHz": 7.48}}}, "structure": {"origin_choice": 2, "cell": {"a": 3.995, "c": 13.593}, "sites": [["Ce", "2c", 0.25, 0.25, 0.0911], ["Bi", "2c", 0.25, 0.25, 0.6253], ["O", "2a", 0.75, 0.25, 0], ["S", "2c", 0.25, 0.25, 0.3855], ["S", "2c", 0.25, 0.25, 0.813]], "relaxed_in": "r²SCAN+rVV10", "starting_structure": "a calculated one from the Materials Project"}, "ground_state": {"method": "r²SCAN+rVV10", "program": "dft", "energy_above_hull_meV_per_atom": 6, "magnetic_order": "ferromagnetic", "kind_of_order_is_decided_in_this_method": false}, "notes_on_the_results": {"notes": ["In 10²¹ V/m², Vzz comes out as +11.1 (asymmetry 0.12) at Ce. That isn't given as a value, since the f shell may be partly filled, and this calculation can't be relied on for which of its orbitals are filled.", "At Bi, a coarser mesh of k-points changes the gradient by 7%.", "By Löwdin's projections, Bi's p orbital along the axis of Vzz holds 0.78 electrons, and the two across it 0.75 each on average. These counts move charge from anions to cations, so they compare only between sites with like neighbours, and to about 0.03 electron. In our tests an imbalance of under 0.2 electron followed the gradient poorly.", "At O, S1 and S2, a coarser mesh of k-points may change the gradient by up to a quarter, or by 0.04 × 10²¹ V/m² where it is small.", "The remaining notes are on the crystal's structure and ground state.", "The magnetic order is undecided, since the lowest states are too close to rank with confidence.", "A distortion to a lower symmetry strains the crystal by up to 0.4%, which is averaged out in the structure that is given."]}, "run_times": {"this_property": ["r²SCAN+rVV10 single point with electric field gradients, 2 runs (20 atoms, spin-polarised, 800 eV cutoff): 8.5 min (200 k-points) and 14 min (432 k-points) on 16 vCPUs (AMD EPYC).", "r²SCAN+rVV10 single point (20 atoms, 192 k-points, spin-polarised): 4.4 min on 16 vCPUs (AMD EPYC).", "Together these used 7.2 vCPU-hours."]}}